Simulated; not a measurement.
{"formula": "Mg2PSe", "space_group": "R3m", "property": "spin–orbit splittings at the band edges", "method": {"name": "r²SCAN with spin–orbit coupling", "program": "dft", "known_error": "In our tests on 11 semiconductors with no atom heavier than tellurium, r²SCAN's split-off energies were typically 5% under the measured ones (in Carrier and Wei, arXiv:cond-mat/0403409), while its gaps are usually too narrow, and its spin splittings have had only one test against measurement (Sakano et al., arXiv:1205.3005)."}, "notes": ["The bands, and so the gap, were made self-consistent with spin–orbit coupling, with no atom moved.", "Coordinates of k are in the reciprocal axes of the conventional cell."], "values": {"r²SCAN_gap_without_the_coupling_eV": 0.84, "r²SCAN_gap_with_the_coupling_eV": 0.82, "valence_top_at": "zone-boundary point k = (0, 0, 1.5)", "conduction_bottom_at": "zone-boundary point k = (0, 0, 1.5)", "valence_spin_splitting_meV": 0, "valence_spin_splitting_coefficient_α_eV_Å": "under 0.05", "conduction_spin_splitting_meV": 0, "conduction_spin_splitting_coefficient_α_eV_Å": "under 0.05"}, "structure": {"cell": {"a": 3.98, "c": 34.365}, "sites": [["Mg", "3a", 0, 0, 0], ["Mg", "3a", 0, 0, 0.0933], ["Mg", "3a", 0, 0, 0.2423], ["Mg", "3a", 0, 0, 0.501], ["P", "3a", 0, 0, 0.8], ["P", "3a", 0, 0, 0.8686], ["Se", "3a", 0, 0, 0.3796], ["Se", "3a", 0, 0, 0.6218]], "relaxed_in": "r²SCAN", "starting_structure": "a calculated one from the Alexandria database"}, "ground_state": {"method": "r²SCAN", "program": "dft", "energy_above_hull_meV_per_atom": 93, "magnetic_order": "none"}, "notes_on_the_results": {"notes": ["Without the coupling, neither edge is a threefold level that lies clear of the other bands, so no split-off energy is given.", "Spins at the valence edge: the band's two branches lie within 1 meV of each other. Near the zone-boundary point k = (0, 0, 1.5) they have no splitting that is linear in k, or one with a coefficient under 0.05 eV Å.", "Spins at the conduction edge: the band's two branches lie within 1 meV of each other. Near the zone-boundary point k = (0, 0, 1.5) they have no splitting that is linear in k, or one with a coefficient under 0.05 eV Å.", "The remaining notes are on the crystal's structure and ground state.", "At its size, the gap in r²SCAN is typically 20 to 40% too narrow, by our tests, and can be under half the real one."]}, "run_times": {"this_property": ["r²SCAN+SOC single point with band energies (8 atoms, 98 k-points, with a search for the band edges over many further k-points): 14 s on 16 vCPUs (AMD EPYC)."]}}